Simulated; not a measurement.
{"formula": "NaTl2Ni2F7", "space_group": "I4/mmm", "property": "electric field gradients and quadrupole couplings", "method": {"name": "r²SCAN+U (U = 2.4 eV on Ni)", "program": "our DFT code", "known_error": "In our tests on 74 crystals, none a known magnet or with a U, 83 quadrupole couplings lay typically 10% from the measured ones, but small ones can be far off, and in four salts with nearly degenerate d orbitals Fe's Mössbauer splittings were mostly 1.6 to 3 times too large."}, "notes": ["The gradients are for atoms at rest. Vzz is the tensor's principal value of largest size. A coupling is the size of eQVzz/h, for the isotope's tabulated quadrupole moment Q (Stone, IAEA, INDC(NDS)-0833, 2021). A site's number counts its element's sites in the structure's order.", "Spin–orbit coupling is left out, which can move the gradients at and beside Tl. In our tests it moved some heavy elements' by next to nothing, and Bi's in Bi₂Se₃ by over half.", "The gradient at Ni is less sure than the known error says. In our repeats of gradients over 0.3 × 10²¹ V/m² that passed our other checks, our DFT code's and VASP's sizes differed by over a quarter at 17 of 48 sites of Ni and 12 of 44 of Ir, against 4% of all others.", "We haven't compared a gradient at Tl with measurement, so the known error doesn't cover it.", "The gradients are those of the magnetic state, whose order, uneven filling of the orbitals or slight distortion can give a site a gradient or an asymmetry that the structure's symmetry forbids. Where it makes a site's atoms differ, the largest is given. An NQR line leaves out the hyperfine field of that order, which would split it.", "The remaining notes are on the crystal's structure and ground state.", "In our tests on five chlorides and bromides, the gap in r²SCAN with a U was up to 1.5 eV too narrow. We have tested no fluoride, whose gap may be several eV too narrow.", "With spin–orbit coupling a gap in r²SCAN+U is usually too narrow, so it needn't be nearer the real one than the gap without.", "r²SCAN+U can choose the wrong magnetic order, or give one to a crystal that really has none."], "structure": {"cell": {"a": 3.999, "c": 21.936}, "sites": [["Na", "2a", 0, 0, 0], ["Tl", "4e", 0, 0, 0.1837], ["Ni", "4e", 0, 0, 0.4106], ["F", "2b", 0, 0, 0.5], ["F", "4e", 0, 0, 0.3198], ["F", "8g", 0, 0.5, 0.0861]], "relaxed_in": "r²SCAN+U (U = 2.4 eV on Ni)", "starting_structure": "a calculated one from the Alexandria database"}, "values": {"sites": {"Na": {"Vzz_1e21_V_per_m2": 0.025, "asymmetry": 0.01, "Vzz_axis": "along c", "isotope": "23Na", "quadrupole_coupling_size_MHz": 0.062, "highest_NQR_line_MHz": 0.031}, "Tl": {"Vzz_1e21_V_per_m2": 3.67, "asymmetry": 0.0}, "Ni": {"Vzz_1e21_V_per_m2": -1.93, "asymmetry": 0.0, "isotope": "61Ni", "quadrupole_coupling_size_MHz": 7.57, "highest_NQR_line_MHz": 3.79}, "F1": {"Vzz_1e21_V_per_m2": 10.3, "asymmetry": 0.0}, "F2": {"Vzz_1e21_V_per_m2": 4.94, "asymmetry": 0.0}, "F3": {"Vzz_1e21_V_per_m2": 9.26, "asymmetry": 0.04}}}, "ground_state": {"method": "r²SCAN+U", "program": "our DFT code", "energy_above_hull_meV_per_atom": 28, "magnetic_order": "antiferromagnetic"}, "run_times": {"this_property": ["Our DFT code, r²SCAN+U single point with electric field gradients (24 atoms, 128 k-points, spin-polarised): 76 s on 16 vCPUs (Intel Xeon)."]}}